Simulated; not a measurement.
{"material": "amorphous SiO₂/largely crystalline HfO₂ with an oxide layer of 75% Sn and 25% C", "family": "dipole layers between amorphous silica and largely crystalline hafnia", "design": {"dopant": "C", "codopant": "Sn", "share": 75}, "added_cations_1e14_per_cm2": {"C": 1.81, "Sn": 5.44}, "method": "Learned potentials made this structure. NEP89 quenched the two films, and PET-MAD relaxed them, and then, with every mass set to 25 u, melted the middle of the stack at 5000 K, held it at 3200 K for 4.5 ps, cooled it to 1400 K in 9 ps and then to 100 K, and relaxed it. r²SCAN at 500 eV (PAW, Γ point, dipole correction) then relaxed it for up to 12 steps, towards 0.12 eV/Å. Atoms tagged 0 stayed where the potentials put them, and those tagged 2 moved as one body. The undoped stacks' and crystalline oxides' values were calculated beforehand in the DFT code, with the same PAW files. A threshold shift is the vacuum step of a blank, which is the same stack with a layer of HfO₂, less this stack's. In trials with C alone, no chain of bonds joined the silica to the hafnia in 12 of 16 cells. The shift of such a cell is that of two separate faces with the oxide between them, and not of a bonded gate stack. About half of the carbon was free CO₂.", "check_against_measurements": "This method missed its check: for six elements, differences between mean shifts were 0.32 V off, where 0.25 was allowed and predicting no change gives 0.44. That supports a large change's direction, and not its size. The other quantities are unchecked. No measured shift was compared for C. No measured shift was compared for Sn.", "limits": "There is no silicon channel, gate metal or fixed charge, and the layer was put at the interface by hand. The potentials have no explicit long-range electrostatics. PET-MAD's energies favour large dipoles more than r²SCAN's do, so it probably exaggerates differences between layers. The slab's free faces can set its gap. The melt's height is fixed by an assumed volume for each oxide, which the added thickness mostly repeats.", "note": "This is one small glass. Its step scatters from glass to glass by 0.6 to 1.2 V, depending on the layer, so only the mean of many is a prediction. A state's shares are as the DFT code divides it among the atoms, and another division would give other shares.", "zero_of_the_shifts": "The blank only adds HfO₂ to HfO₂, which should shift nothing, yet its vacuum step lies 0.26 ± 0.05 V from that of the stack with no layer, for an unknown cause. So the zero of these shifts is unsure by about that much, and those from the blank were mostly more negative than the measured ones. This layer's mean shift is negative from the blank and positive from the stack with no layer, so the calculation doesn't show which way it moves a threshold.", "threshold_shift_of_all_cells_V": {"mean": -0.036, "standard_error": 0.083, "cells": 109, "mean_from_the_stack_with_no_layer": 0.243}, "r2SCAN": {"vacuum_step_hafnia_less_silica_eV": -0.163, "slab_gap_eV": 2.223, "highest_filled_state_shares": {"Si": 0.0, "O": 0.94, "Hf": 0.05, "C": 0.0, "Sn": 0.01}, "lowest_empty_state_shares": {"Si": 0.01, "O": 0.59, "Hf": 0.04, "C": 0.01, "Sn": 0.34}, "threshold_shift_V": -1.678, "largest_force_left_eV_per_angstrom": 0.939, "dopants": {"C": {"effective_coordination_number": 2.38, "oxygen_bond_angstrom": 1.221, "share_of_its_oxygens_on_Si": 0.4, "share_of_its_oxygens_on_Hf": 0.0}, "Sn": {"effective_coordination_number": 4.93, "oxygen_bond_angstrom": 2.043, "share_of_its_oxygens_on_Si": 0.12, "share_of_its_oxygens_on_Hf": 0.83}}, "Si_O_Si_bridges": 45, "oxygens_on_one_Si": 6, "O_O_bonds": 0}, "structure_from_the_learned_potentials": {"cell_angstrom": [10.5, 10.5, 30.0], "elements": "Si O O O O Si Si O O O Si O Si O O Si Si O Si Si O O O O O O O Si O O Si O O O O O O O Si O Si Si O O Si O Si O O O O Si O O O O Si O O O Si O O Si O O Si O O Si Si Si O O O O Hf O O Hf Hf O O O O O Hf O O O O O Hf O O O Hf O O O O O O Hf O O Hf Hf Hf O O O O O Hf O O Hf Hf Hf O O Hf O O Hf O O O O Hf Hf O O Hf O Hf O Hf Hf O Hf Hf O C Sn Sn O O O O O O O Sn Sn Sn O O O O O O O O O C Sn", "tags": "111110100100100011010101010011010011110010011010100100100001111001011011112111211211121112121122212211112122121221111112222221212122112222122222111111111111111111111111", "positions_angstrom": [[6.089, 1.424, 13.77], [7.844, 6.579, 14.879], [1.713, 8.798, 11.878], [7.662, 1.074, 13.31], [3.055, 6.0, 14.708], [1.683, 9.349, 6.178], [9.209, 6.749, 9.881], [3.358, 4.165, 8.774], [4.925, 0.256, 5.936], [6.215, 6.164, 10.575], [9.61, 0.079, 6.363], [5.833, 0.377, 8.403], [1.447, 2.532, 12.983], [0.012, 7.313, 9.055], [5.95, 8.423, 5.607], [5.747, 9.278, 8.673], [7.964, 2.25, 10.247], [0.487, 3.703, 12.36], [7.364, 8.308, 6.451], [4.177, 2.619, 11.598], [2.105, 6.207, 8.022], [6.726, 5.132, 12.882], [8.967, 1.576, 6.185], [8.934, 0.312, 18.802], [4.511, 8.769, 7.727], [5.751, 8.754, 10.218], [7.072, 8.589, 8.034], [4.584, 9.181, 6.133], [9.232, 2.114, 11.291], [9.704, 10.1, 11.966], [1.116, 0.447, 8.484], [2.948, 2.93, 12.58], [8.209, 4.13, 6.875], [3.106, 8.949, 5.455], [4.79, 4.109, 11.355], [1.324, 6.225, 12.318], [7.4, 0.76, 10.739], [5.577, 0.158, 14.644], [8.014, 2.541, 7.107], [8.266, 6.064, 8.775], [6.762, 6.536, 13.726], [0.682, 6.831, 7.65], [0.907, 7.991, 6.572], [8.278, 7.864, 10.583], [6.708, 7.67, 10.99], [1.533, 2.036, 8.469], [8.531, 0.756, 11.964], [8.243, 2.182, 8.679], [1.439, 4.775, 10.149], [2.145, 10.183, 7.49], [6.48, 2.259, 6.699], [0.82, 10.194, 11.596], [10.131, 0.107, 7.92], [10.202, 5.732, 6.994], [5.231, 1.666, 12.382], [7.892, 6.78, 6.282], [8.597, 5.654, 7.226], [3.987, 2.076, 7.509], [8.492, 9.428, 6.043], [9.639, 5.652, 11.008], [0.571, 5.041, 11.479], [3.084, 6.733, 10.409], [7.177, 3.62, 10.618], [5.31, 1.259, 7.14], [0.48, 10.253, 5.484], [3.635, 2.024, 10.167], [3.064, 2.584, 8.707], [1.112, 10.455, 10.026], [3.7, 7.238, 12.924], [2.675, 5.5, 9.342], [2.403, 7.304, 11.812], [6.272, 4.743, 11.359], [7.189, 8.04, 20.885], [7.026, 2.619, 20.518], [1.927, 9.265, 22.731], [6.628, 5.285, 16.687], [7.298, 9.259, 19.226], [3.734, 5.38, 20.854], [8.926, 9.265, 22.729], [2.056, 6.873, 20.368], [3.572, 4.188, 19.034], [3.678, 8.939, 24.544], [4.351, 8.545, 17.117], [1.856, 5.424, 18.99], [0.193, 0.141, 20.898], [1.923, 1.292, 22.529], [0.117, 4.2, 19.18], [10.484, 5.379, 20.86], [3.612, 0.518, 17.046], [5.426, 4.013, 22.729], [1.842, 2.876, 18.82], [8.927, 4.017, 22.733], [5.56, 6.606, 20.419], [1.856, 8.317, 18.821], [3.676, 1.246, 24.484], [0.176, 6.498, 24.494], [3.678, 10.378, 23.013], [9.211, 5.687, 18.488], [7.177, 6.497, 24.489], [1.928, 4.017, 22.728], [5.098, 3.004, 18.21], [5.438, 10.426, 18.904], [9.037, 8.286, 19.007], [5.451, 1.514, 20.384], [0.179, 3.687, 24.543], [3.908, 7.944, 20.258], [5.426, 7.792, 24.119], [0.176, 10.38, 23.014], [5.565, 10.33, 16.595], [7.175, 3.687, 24.545], [0.149, 2.694, 20.69], [0.176, 8.94, 24.542], [8.924, 1.293, 22.533], [3.561, 0.145, 20.788], [8.929, 5.365, 16.452], [4.639, 5.81, 18.516], [3.748, 2.689, 20.475], [8.782, 1.67, 20.46], [8.841, 6.718, 20.383], [8.926, 7.793, 24.12], [8.928, 6.544, 22.535], [3.678, 6.497, 24.491], [5.426, 2.541, 24.119], [5.424, 1.292, 22.533], [0.176, 1.247, 24.486], [1.894, 1.583, 20.488], [7.175, 8.938, 24.544], [6.573, 7.334, 18.804], [5.424, 6.54, 22.536], [0.099, 4.008, 17.069], [8.927, 2.542, 24.119], [1.926, 7.794, 24.123], [7.216, 0.147, 20.839], [7.211, 5.447, 20.868], [0.177, 5.132, 23.02], [5.428, 9.263, 22.727], [3.678, 5.13, 23.018], [7.177, 1.246, 24.49], [0.183, 9.364, 19.351], [7.177, 5.129, 23.018], [1.925, 6.544, 22.538], [1.927, 2.542, 24.115], [7.178, 10.38, 23.016], [3.676, 3.688, 24.543], [9.532, 9.044, 15.696], [9.0, 1.784, 17.194], [5.615, 6.97, 17.14], [1.288, 2.717, 14.585], [8.268, 3.449, 16.184], [5.874, 2.768, 14.685], [10.074, 8.31, 16.476], [0.269, 7.881, 20.719], [10.488, 5.725, 15.187], [6.929, 8.99, 17.036], [1.407, 4.465, 15.594], [2.046, 1.718, 17.111], [3.524, 9.501, 18.927], [6.675, 7.75, 12.624], [0.236, 1.036, 16.628], [2.893, 3.588, 16.609], [5.173, 6.661, 14.523], [1.273, 0.978, 12.5], [1.775, 0.336, 18.835], [7.006, 1.332, 16.944], [9.017, 2.91, 18.816], [9.041, 9.751, 14.983], [3.91, 6.59, 14.055], [6.234, 3.27, 16.579]]}, "structure_after_r2SCAN": {"cell_angstrom": [10.5, 10.5, 30.0], "elements": "Si O O O O Si Si O O O Si O Si O O Si Si O Si Si O O O O O O O Si O O Si O O O O O O O Si O Si Si O O Si O Si O O O O Si O O O O Si O O O Si O O Si O O Si O O Si Si Si O O O O Hf O O Hf Hf O O O O O Hf O O O O O Hf O O O Hf O O O O O O Hf O O Hf Hf Hf O O O O O Hf O O Hf Hf Hf O O Hf O O Hf O O O O Hf Hf O O Hf O Hf O Hf Hf O Hf Hf O C Sn Sn O O O O O O O Sn Sn Sn O O O O O O O O O C Sn", "tags": "111110100100100011010101010011010011110010011010100100100001111001011011112111211211121112121122212211112122121221111112222221212122112222122222111111111111111111111111", "positions_angstrom": [[5.985, 1.112, 13.487], [7.864, 6.405, 14.735], [1.72, 8.76, 11.833], [7.627, 0.882, 13.216], [3.068, 6.02, 14.622], [1.683, 9.349, 6.178], [9.222, 6.725, 9.883], [3.358, 4.165, 8.774], [4.925, 0.256, 5.936], [6.204, 6.107, 10.501], [9.61, 0.079, 6.363], [5.833, 0.377, 8.403], [1.496, 2.442, 12.959], [0.012, 7.313, 9.055], [5.95, 8.423, 5.607], [5.747, 9.278, 8.673], [7.966, 2.189, 10.24], [0.566, 3.656, 12.359], [7.364, 8.308, 6.451], [4.178, 2.537, 11.527], [2.105, 6.207, 8.022], [6.676, 5.046, 12.798], [8.967, 1.576, 6.185], [8.663, -0.172, 18.193], [4.511, 8.769, 7.727], [5.736, 8.716, 10.2], [7.072, 8.589, 8.034], [4.584, 9.181, 6.133], [9.211, 2.073, 11.317], [9.735, 10.024, 11.902], [1.116, 0.447, 8.484], [3.011, 2.815, 12.592], [8.209, 4.13, 6.875], [3.106, 8.949, 5.455], [4.754, 4.044, 11.28], [1.353, 6.198, 12.302], [7.477, 0.65, 10.637], [5.444, -0.26, 14.123], [8.014, 2.541, 7.107], [8.266, 6.064, 8.775], [6.764, 6.45, 13.614], [0.682, 6.831, 7.65], [0.907, 7.991, 6.572], [8.274, 7.836, 10.564], [6.698, 7.613, 10.928], [1.533, 2.036, 8.469], [8.55, 0.653, 11.902], [8.243, 2.182, 8.679], [1.438, 4.767, 10.139], [2.145, 10.183, 7.49], [6.48, 2.259, 6.699], [0.84, 10.142, 11.554], [10.131, 0.107, 7.92], [10.202, 5.732, 6.994], [5.266, 1.48, 12.052], [7.892, 6.78, 6.282], [8.597, 5.654, 7.226], [3.987, 2.076, 7.509], [8.492, 9.428, 6.043], [9.656, 5.625, 11.012], [0.589, 5.007, 11.486], [3.104, 6.718, 10.387], [7.152, 3.545, 10.58], [5.31, 1.259, 7.14], [0.48, 10.253, 5.484], [3.569, 1.972, 10.13], [3.064, 2.584, 8.707], [1.139, 10.416, 9.998], [3.719, 7.259, 12.842], [2.675, 5.5, 9.342], [2.408, 7.286, 11.773], [6.234, 4.676, 11.277], [6.923, 7.591, 20.347], [6.79, 2.149, 20.057], [1.642, 8.757, 22.16], [6.394, 4.895, 16.204], [6.996, 8.803, 18.652], [3.408, 4.869, 20.279], [8.64, 8.757, 22.158], [1.675, 6.315, 19.836], [3.303, 3.721, 18.474], [3.392, 8.43, 23.973], [3.953, 8.209, 16.686], [1.532, 4.938, 18.341], [-0.053, -0.377, 20.259], [1.638, 0.784, 21.958], [-0.178, 3.672, 18.699], [10.309, 4.917, 20.311], [3.409, 0.492, 16.031], [5.141, 3.505, 22.159], [1.534, 2.354, 18.209], [8.642, 3.509, 22.162], [5.251, 6.106, 19.886], [1.588, 7.758, 18.346], [3.391, 0.738, 23.913], [-0.11, 5.99, 23.923], [3.393, 9.87, 22.442], [8.912, 5.202, 18.033], [6.891, 5.989, 23.918], [1.642, 3.508, 22.157], [4.955, 2.551, 17.9], [5.082, 10.024, 18.34], [8.71, 7.81, 18.412], [5.18, 1.112, 19.817], [-0.106, 3.179, 23.972], [3.602, 7.414, 19.824], [5.141, 7.284, 23.549], [-0.11, 9.872, 22.443], [5.174, 9.97, 16.078], [6.89, 3.179, 23.974], [-0.108, 2.178, 20.144], [-0.11, 8.432, 23.972], [8.639, 0.785, 21.962], [3.269, -0.367, 20.264], [8.689, 4.925, 16.068], [4.349, 5.392, 17.964], [3.41, 2.178, 19.919], [8.502, 1.16, 19.913], [8.517, 6.286, 19.856], [8.64, 7.285, 23.549], [8.642, 6.036, 21.964], [3.392, 5.988, 23.921], [5.14, 2.033, 23.548], [5.139, 0.784, 21.962], [-0.109, 0.738, 23.915], [1.627, 1.04, 19.889], [6.889, 8.43, 23.973], [6.264, 6.888, 18.313], [5.139, 6.032, 21.965], [-0.18, 3.55, 16.6], [8.641, 2.033, 23.548], [1.64, 7.286, 23.552], [6.931, -0.324, 20.233], [6.917, 4.972, 20.302], [-0.108, 4.624, 22.449], [5.142, 8.755, 22.156], [3.392, 4.622, 22.447], [6.892, 0.737, 23.919], [-0.097, 8.834, 18.715], [6.892, 4.62, 22.447], [1.64, 6.036, 21.968], [1.641, 2.033, 23.544], [6.892, 9.871, 22.445], [3.391, 3.179, 23.972], [9.584, 8.734, 15.413], [8.699, 1.307, 16.657], [5.325, 6.63, 16.64], [1.298, 2.552, 14.559], [8.011, 3.013, 15.721], [5.586, 2.414, 14.377], [10.267, 8.251, 16.231], [-0.087, 7.399, 20.132], [10.423, 5.59, 15.058], [6.492, 8.487, 16.478], [1.336, 4.419, 15.626], [1.738, 1.367, 16.427], [3.253, 8.932, 18.536], [6.669, 7.673, 12.552], [-0.071, 0.632, 16.029], [2.887, 3.49, 16.354], [5.184, 6.647, 14.407], [1.295, 0.91, 12.455], [1.666, -0.198, 18.154], [6.701, 0.885, 16.469], [8.706, 2.429, 18.288], [8.901, 9.22, 14.608], [3.9, 6.601, 13.956], [5.999, 2.899, 16.24]]}, "run_times": ["melt and quench of 2 cells with the learned potential PET-MAD, 64 runs (168 atoms): 2,251 to 5,944 s each on 4 vCPUs (AMD EPYC, Intel Xeon).", "r²SCAN relaxation, 119 runs (168 atoms): 182 to 920 s each on 16 vCPUs (AMD EPYC, Intel Xeon).", "HSE06 single point, 4 runs (168 atoms): 528 to 928 s each on 16 vCPUs (AMD EPYC, Intel Xeon)."]}